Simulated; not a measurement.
{"formula": "Ti3Nb2", "space_group": "I4/mmm", "property": "Bader charges", "method": {"name": "r²SCAN, with Bader's analysis of the density", "program": "our DFT code", "known_error": "In our tests on over 100 crystals, our DFT code's and VASP's mean charges of an element differed by 0.01 e in the median, and by about 0.3 e at most, in perchlorates, where our DFT code's match a calculation with all the electrons."}, "notes": ["Sites are numbered by element in the order of the structure's list, and are given only where an element's atoms differ by 0.05 e or more.", "A Bader charge is not an oxidation state: in a salt it's usually smaller, and in an alloy it also counts how the atoms share the space.", "Our own script averages the atoms' charges, and gives any maximum of the density on a bond between two like atoms of a non-metal or metalloid to those atoms.", "Electrons between the atoms, as in an electride, count as an atom's unless the density has a maximum there."], "caution": "The crystal's structure or ground state is in some doubt; see the notes after the results.", "values": {"mean_charges_e": {"Ti": 0.63, "Nb": -0.95}, "charges_of_unlike_sites_e": {"Ti1": 0.75, "Ti2": 0.58}, "mean_basin_volumes_Å3": {"Ti": 13.8, "Nb": 23.7}}, "structure": {"cell": {"a": 3.334, "c": 15.979}, "sites": [["Ti", "2a", 0, 0, 0], ["Ti", "4e", 0, 0, 0.1964], ["Nb", "4e", 0, 0, 0.3998]], "relaxed_in": "r²SCAN", "starting_structure": "a calculated one from the Alexandria database"}, "ground_state": {"method": "r²SCAN", "program": "our DFT code", "energy_above_hull_meV_per_atom": 78, "magnetic_order": "antiferromagnetic"}, "notes_on_the_results": {"notes": ["The remaining notes are on the crystal's structure and ground state.", "Only some starts reach its moments, and DFT often gives such a metal moments that the real one lacks, so this one's may not be real.", "In its magnetic order, a distortion strains the crystal by up to 0.3%, which is averaged out in the structure that is given."]}, "run_times": {"this_property": ["Our DFT code, r²SCAN single point with Bader charges (10 atoms, 512 k-points, spin-polarised): 2.4 min on 16 vCPUs (AMD EPYC)."]}}